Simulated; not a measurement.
{"formula": "Ag3(NO3)2(N3)", "space_group": "Cmc2_1", "property": "surface energy and band edges", "of": {"face": "(0 1 0)", "termination": "2 O, with Ag at 0.09 Å beneath it as cut"}, "method": {"name": "r²SCAN on a slab, with HSE06 for the band edges that are marked so", "program": "dft", "known_error": "In our tests on ten faces, ionisation energies were on average 0.4 eV off in HSE06 and 0.8 in r²SCAN, and up to 1.1 and 1.7 too low (MgO), and seven faces' affinities 0.3 and 0.4 eV off on average, and up to 0.9 and 1.2; the surface energy is untested."}, "notes": ["The cut breaks 4.9 Ag–N (2.32 to 2.46 Å) and 3.3 Ag–O (2.61 Å) bonds per nm², for the two new faces together.", "The slab is bare and stoichiometric. A learned potential (PET-OMat) chose its cut and starting positions, from which r²SCAN relaxed it, with its middle held. A reconstruction may have been missed.", "The remaining notes are on the crystal's structure and ground state.", "r²SCAN makes azides too stable beside N₂. So an azide can seem stable though the real one would release energy by giving off N₂.", "r²SCAN puts Cu's and Ag's filled d levels too high, so such a compound's gap is typically 0.8 to 1.5 eV too narrow, and can close."], "structure": {"cell": {"a": 13.205, "b": 5.857, "c": 9.278}, "sites": [["Ag", "4a", 0, 0.0774, 0], ["Ag", "8b", 0.1374, 0.4087, 0.4387], ["N", "4a", 0, 0.2939, 0.5876], ["N", "4a", 0, 0.3234, 0.713], ["N", "4a", 0, 0.3585, 0.8378], ["N", "8b", 0.1979, 0.1288, 0.1697], ["O", "8b", 0.1122, 0.1676, 0.2238], ["O", "8b", 0.2016, 0.0614, 0.0399], ["O", "8b", 0.2235, 0.3416, 0.7399]], "relaxed_in": "r²SCAN", "starting_structure": "a measured one from the Crystallography Open Database", "slab": {"atoms": 168, "thickness_A": 17.6, "surface_cell": {"a": 9.28, "b": 13.2, "gamma": 90.0}}}, "values": {"surface_energy_J_per_m2": 0.18, "ionisation_energy_eV": 5.96, "electron_affinity_eV": 3.51, "ionisation_energy_hse06_eV": 6.62, "electron_affinity_hse06_eV": 3.04, "gap_at_face_eV": 2.45, "tensile_surface_stress_averaged_over_directions_N_per_m": -0.3, "outer_atoms_move_out_from_slab_middle_A": {"O": -0.04}}, "ground_state": {"method": "r²SCAN", "program": "dft", "energy_above_hull_meV_per_atom": 168, "magnetic_order": "none"}, "notes_on_the_results": {"notes": ["Another cut of this face gives 0.24 J/m²."]}, "run_times": {"this_property": ["The learned potential PET-OMat, first guess at the structure, which DFT may not use (28 atoms): 10 s on 4 vCPUs (AMD EPYC).", "The learned potential PET-OMat, screening and relaxations of candidate slabs, 3 runs (at most 128 atoms): from 6.7 min (1 face) to 20 min (13 faces) on 16 vCPUs, summing to 34 min.", "r²SCAN relaxation in a fixed cell, 12 runs (cell with vacuum): from 36 s (56 atoms, 6 k-points, 9 steps) to 2.0 min (168 atoms, 4 k-points, 7 steps) on 16 vCPUs (AMD EPYC), summing to 15 min.", "r²SCAN single point, 17 runs: from 14 s (56 atoms, 6 k-points, cell with vacuum) to 1.9 min (168 atoms, 6 k-points, cell with vacuum) on 16 vCPUs (AMD EPYC), summing to 11 min.", "r²SCAN single point, 5 runs: from 25 s (28 atoms, 48 k-points) to 53 s (56 atoms, 4 k-points, cell with vacuum) on 4 vCPUs (AMD EPYC), summing to 3.4 min.", "r²SCAN single point with band energies, 6 runs (cell with vacuum): from 63 s (84 atoms, 9 k-points, bands at 14 k-points) to 4.1 min (168 atoms, 6 k-points, bands at 12 k-points) on 16 vCPUs (AMD EPYC), summing to 13 min.", "r²SCAN single point with band energies, 2 runs (28 atoms, bands at 1 k-point): 19 s (32 k-points) and 22 s (45 k-points) on 4 vCPUs (AMD EPYC).", "HSE06 single point with band energies (28 atoms, 45 k-points, bands at 2 k-points): 37 s on 16 vCPUs (AMD EPYC).", "HSE06 single point, 6 runs (cell with vacuum): from 64 s (56 atoms, 4 k-points) to 2.0 min (112 atoms, 2 k-points) on 16 vCPUs (AMD EPYC), summing to 10 min.", "Together these used 23 vCPU-hours.", "These runs were for 6 cuts of its faces together."]}}